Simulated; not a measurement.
{"formula": "Bi2CuTaO6", "space_group": "P2_1/c", "property": "electric field gradients and quadrupole couplings", "method": {"name": "r²SCAN", "program": "dft", "known_error": "In our tests on 74 crystals, 83 quadrupole couplings of various elements lay typically 10% from the measured ones, and within 25% four times in five, though small ones can be far off."}, "notes": ["The gradients are for atoms at rest. Vzz is the tensor's principal value of largest size. A coupling is the size of eQVzz/h, for the isotope's tabulated quadrupole moment Q (Stone, IAEA, INDC(NDS)-0833, 2021, and for Bi arXiv:2503.19488). A site's number counts its element's sites in the structure's order. The gradients are calculated with harder PAW data than usual, which can change the gradients at elements other than Bi by about a tenth.", "Spin–orbit coupling is left out, which can move the gradients at and beside Bi and Ta. In our tests it moved some heavy elements' by next to nothing, and Bi's in Bi₂Se₃ by over half.", "The remaining notes are on the crystal's structure and ground state.", "r²SCAN binds monovalent Cu in oxides too weakly against divalent Cu and the metal, by about 0.1 eV for each Cu atom in our test against measurement. So it makes Cu₂O unstable against CuO and Cu, though the real one is stable.", "r²SCAN puts Cu's and Ag's filled d levels too high, so such a compound's gap is typically 0.8 to 1.5 eV too narrow, and can close.", "With spin–orbit coupling a gap in r²SCAN is usually too narrow, so it needn't be nearer the real one than the gap without."], "caution": "Some of these results are doubtful; see the notes after them.", "structure": {"cell": {"a": 5.682, "b": 4.985, "c": 11.246, "beta": 118.74}, "sites": [["Bi", "4e", 0.2028, 0.0378, 0.7065], ["Cu", "2a", 0, 0, 0], ["Ta", "2d", 0.5, 0, 0.5], ["O", "4e", 0.1705, 0.2186, 0.4544], ["O", "4e", 0.2628, 0.7295, 0.8471], ["O", "4e", 0.4222, 0.7114, 0.1306]], "relaxed_in": "r²SCAN", "starting_structure": "a calculated one from the Alexandria database"}, "values": {"sites": {"Bi": {"Vzz_1e21_V_per_m2": -41.1, "asymmetry": 0.3, "Vzz_axis": "at 30° to its shortest bond (to O)", "isotope": "209Bi", "quadrupole_coupling_size_MHz": 419, "highest_NQR_line_MHz": 69.3}, "Cu": {"Vzz_1e21_V_per_m2": 11.9, "asymmetry": 0.36, "isotope": "63Cu", "quadrupole_coupling_size_MHz": 63.4, "highest_NQR_line_MHz": 32.4}, "Ta": {"Vzz_1e21_V_per_m2": 10.6, "asymmetry": 0.91, "isotope": "181Ta", "quadrupole_coupling_size_MHz": 816, "highest_NQR_line_MHz": 159}, "O1": {"Vzz_1e21_V_per_m2": 2.47, "asymmetry": 0.91, "isotope": "17O", "quadrupole_coupling_size_MHz": 1.53, "highest_NQR_line_MHz": 0.41}, "O2": {"Vzz_1e21_V_per_m2": 5.65, "asymmetry": 0.59, "isotope": "17O", "quadrupole_coupling_size_MHz": 3.5, "highest_NQR_line_MHz": 0.99}, "O3": {"Vzz_1e21_V_per_m2": 4.44, "asymmetry": 0.75, "isotope": "17O", "quadrupole_coupling_size_MHz": 2.75, "highest_NQR_line_MHz": 0.757}}}, "ground_state": {"method": "r²SCAN", "program": "dft", "energy_above_hull_meV_per_atom": 101, "magnetic_order": "none"}, "notes_on_the_results": {"notes": ["By Löwdin's projections, Bi's p orbital along the axis of Vzz holds 0.63 electrons, and the two across it 0.51 each on average. These counts move charge from anions to cations, so they compare only between sites with like neighbours, and to about 0.03 electron. In our tests an imbalance of under 0.2 electron followed the gradient poorly.", "Where the asymmetry is near 1, Vzz's sign and axis say little."]}, "run_times": {"this_property": ["r²SCAN single point with electric field gradients (20 atoms, 144 k-points, 800 eV cutoff): 29 s on 16 vCPUs (AMD EPYC).", "r²SCAN single point (20 atoms, 144 k-points): 17 s on 16 vCPUs (AMD EPYC).", "Together these used 12 vCPU-minutes."]}}